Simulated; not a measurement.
{"property": "core-level binding energies and their shifts (XPS)", "surface": "amorphous HfO₂ with 6.7 OH per nm²", "species": "SiBr4 (silicon tetrabromide), adsorbed whole. 1 of its Br is bonded to 1 Hf of the surface; its Si is bonded to 2 O of the surface. It accepts 2 hydrogen bonds.", "structure_from": "r²SCAN+rVV10 in our DFT code relaxed it, after a search with a learned potential. It's the lowest structure found in which the adsorbate stays whole, but the search also met a lower product of a reaction. In that functional it lies at -1.60 eV from the clean slab and the free adsorbate.", "series": ["Core levels after adsorption of the compounds SiX4 on amorphous HfO₂ with 6.7 OH per nm², changing the ligands"], "slab": "The slab was cut from a glass that the learned potential PET-MAD-S 1.6 quenched from the melt, and that r²SCAN+rVV10 relaxed to zero stress. Its lower part is held, and carries three split water molecules. That potential placed the water, and annealed the slab, and r²SCAN+rVV10 then chose among several forms. Here its cell has 63 O, 28 Hf, 14 H, Si and 4 Br in all, on 1.19 nm², which makes 0.84 of the added species per nm². This is one patch of 1.2 nm² of one glass, whose sites differ from each other and from other patches'.", "definition": "A binding energy is the energy that takes one electron out of that atom's core shell, with the other electrons relaxed and the nuclei held, as in the main line of an X-ray photoelectron spectrum (XPS). It counts from the clean face's vacuum level, with the substrate's own lines held where they are on the clean face, as spectra are aligned in practice. A measured spectrum counts from the sample's Fermi level, and so lies several eV lower, so it's the distances between the lines here, the substrate's included, that compare with one. A shift is this line less the other, so that a positive one is a higher binding energy. Its initial-state part is the change in the depth of the shell's Kohn–Sham level without a hole, and its final-state part is the rest, which is negative where the hole is better screened. Satellites, multiplets and vibrations are left out.", "method": "Plane-wave PAW DFT in VASP 6.6.1, in r²SCAN, HSE06 and PBEsol, all on that one structure, with a cutoff of 450 eV, real-space projectors, Gaussian smearing of 0.05 eV, the Γ point, and the Coulomb kernel cut off across the vacuum. The PAW files are O, Hf_sv_GW, H, Si_GW and Br_GW. Each energy is the difference of two self-consistent total energies, with and without the hole (ΔSCF). The hole is spherical and has no spin, and the rest of the core is frozen. The runs have no spin. The electron leaves the slab. Our own classical correction turns the thin slab, with a hole in every cell, into a thick solid with one hole. It treats the hole as a charge in a layered dielectric (after Komsa and Pasquarello, Phys. Rev. Lett. 110, 095505, 2013), whose permittivity is the slab's own answer to a field in r²SCAN. With a hole the bands' fillings are held, with few or no empty bands, so VASP's warnings of too few bands and of their order are expected. The energy is minimised until a step gains under 3 meV, or for at most 16 steps (twice, if those still gain over 30), in PBEsol from the ground state's orbitals, and then in each other functional from the last one's. That aims at the state which grows out of the ground state, though where the hole pulls an empty level down, electrons can drift into it. Charges are Bader's, from critic2, and count the hole's own. They're only a rough guide to a shift, since a hole makes its atom's basin swell, and the border between two atoms of one element moves easily. So a species' gain of Bader electrons overstates what the hole draws from the slab, most of all where its atom is bonded to the surface. A bond here is a distance within about 0.4 Å of the sum of two covalent radii.", "scale": "The calculation gives only differences, so each functional is made to match one measured line of each element, which no shift depends on: Si 2p3/2 at 107.1 eV in SiH4 gas (our estimate from the 107.3 eV that Ozaki et al., 2016 give for Si 2p, which we take for the doublet's centre); Br 3d5/2 at 77.36 eV in HBr gas (as given by Beach, 1985); Hf 4f7/2 at 14.2 eV from the Fermi level in hafnium (as given by the X-Ray Data Booklet), with HSE06 made to match r²SCAN on HfCl4 gas instead; O 1s at 539.9 eV in H2O gas (as given by Ozaki et al., 2016). ", "known_errors": "Our lab check was on OH, water and small molecules on oxides, half of them on TiO₂. r²SCAN missed 14 measured shifts between two lines of one element in one sample by 0.30 eV on average, or 11% of their mean size (HSE06 by 0.31 eV and PBEsol by 0.29 eV), and by 1.1 at most, and had the right sign in 14 of the 14 of 0.2 eV or more. It missed 4 distances between lines of unlike elements by 0.34 eV on average, or 0.16% (HSE06 by 0.26 eV and PBEsol by 0.53 eV), and by 0.5 at most. That met our own marks. It had no case like this one, with such a species on this sort of substrate, so these values' errors may be larger. A transition metal's own line in a compound is less sure: r²SCAN missed 6 measured shifts of Ti, Cr, Fe and Co between gases by 0.45 eV on average, or 18% (HSE06 by 0.30 eV). The scale of Hf is set in a metallic crystal, and carries over to other materials less well. On such scales r²SCAN's binding energies of gases were off from measurements by -0.1 to +0.1 eV for Sn, -1.2 to -0.3 eV for Ti, -1.1 to -0.3 eV for Cr, +0.3 to +0.4 eV for Fe and +0.2 to +0.9 eV for Co (at most 0.3%), and no other element was tested. A distance between such a line and another element's has that error too, and shifts between like compounds should be surer. On the molecules by which we chose the PAW files, r²SCAN's shifts differed on average from those of all-electron PySCF, whose whole core relaxes, by 0.18 eV for Si (7%; 6 molecules; 0.11 eV in the final-state part alone), 0.08 eV for Br (3%; 4 molecules; 0.01 eV in the final-state part alone), 0.04 eV for Hf (2%; 3 molecules; 0.25 eV in the final-state part alone) and 0.03 eV for O (2%; 8 molecules; 0.05 eV in the final-state part alone). In tests on a few insulators and semiconductors, a line moved by 0.03 eV on average and 0.16 at most with the holes twice as far apart, at the same coverage (21 holes, in PBEsol); by 0.03 eV on average and 0.10 at most with a thicker slab (9 holes, in PBEsol); by 0.01 eV on average and 0.08 at most with a finer k-mesh (15 holes, in PBEsol); by 0.03 eV on average and 0.13 at most with a cutoff of 600 eV and exact projectors (9 holes, in r²SCAN). Between our thin slabs of one compound, the distance of the substrate's own lines from each other varies by up to about 0.4 eV (0.7 in SrTiO₃). No shift of a surface species from a free molecule was checked against measurements, and such a one also has the error of the face's vacuum level. The lines are for this coverage, and include the field of the species in the other cells. In three PBEsol tests outside metals, a quarter of the coverage moved a line by 0.14 to 0.37 eV, or 14 to 27% of the species' change to the vacuum level. A line also depends on its structure: bonds 0.02 Å shorter moved one molecule's Hf 4f by 0.22 eV.", "substrate": {"about": "Its own lines are of a hole on one atom near the clean slab's middle, which is only 6 Å under its outermost atoms, moved by their initial-state shifts to the mean of that element's atoms there.", "binding_energy_eV": {"Hf 4f7/2": {"r²SCAN": 20.53, "HSE06": 20.5, "PBEsol": 20.19}, "O 1s": {"r²SCAN": 534.35, "HSE06": 534.35, "PBEsol": 534.51}}, "standard_deviation_of_those_atoms'_levels_in_r²SCAN_eV": {"Hf": 0.2, "O": 0.3}, "electronic_permittivity_in_the_slab's_middle_in_r²SCAN": 4.4, "change_of_the_vacuum_level_from_the_clean_face's_in_r²SCAN_eV": 1.49}, "lines": [{"line": "Si 2p3/2", "atom": "Si1", "which_is": "Si in SiBr4, bonded to 4 Br, and to 2 O of the surface", "atoms_like_it_with_itself": 1, "bond_lengths_ang": {"Br": [2.33, 2.41, 2.42, 2.5], "surface O": [1.78, 1.79]}, "height_over_the_clean_face's_outermost_heavy_atom_ang": 0.2, "binding_energy_eV": {"r²SCAN": 107.44, "HSE06": 107.59, "PBEsol": 107.22}, "shifts": [{"from": "free SiBr4's Si bonded to 4 Br", "eV": {"r²SCAN": -2.21, "HSE06": -2.15, "PBEsol": -2.26}, "initial-state_part_in_r²SCAN_eV": -1.15, "final-state_part_in_r²SCAN_eV": -1.06}], "in_r²SCAN": {"bader_charge_without_and_with_the_hole_e": [2.72, 1.94], "species'_gain_of_bader_electrons_with_the_hole": 0.37, "correction_for_the_hole's_images_already_included_eV": 2.96}}, {"line": "Br 3d5/2", "atom": "Br2", "which_is": "Br in SiBr4, bonded to Si, and to Hf of the surface", "atoms_like_it_with_itself": 1, "bond_lengths_ang": {"Si": [2.5], "surface Hf": [2.87]}, "height_over_the_clean_face's_outermost_heavy_atom_ang": -0.5, "binding_energy_eV": {"r²SCAN": 73.19, "HSE06": 73.21, "PBEsol": 73.21}, "shifts": [{"from": "free SiBr4's Br bonded to Si", "eV": {"r²SCAN": -3.36, "HSE06": -3.34, "PBEsol": -3.31}, "initial-state_part_in_r²SCAN_eV": -2.03, "final-state_part_in_r²SCAN_eV": -1.33}], "in_r²SCAN": {"bader_charge_without_and_with_the_hole_e": [-0.65, 0.04], "species'_gain_of_bader_electrons_with_the_hole": 0.17, "correction_for_the_hole's_images_already_included_eV": 2.86}}, {"line": "Br 3d5/2", "atom": "Br3", "which_is": "Br in SiBr4, bonded to Si", "atoms_like_it_with_itself": 3, "bond_lengths_ang": {"Si": [2.42]}, "hydrogen_bonds": ["accepted from O, 2.41 Å from the H"], "height_over_the_clean_face's_outermost_heavy_atom_ang": 0.4, "binding_energy_eV": {"r²SCAN": 73.01, "HSE06": 73.02, "PBEsol": 73.04}, "shifts": [{"from": "free SiBr4's Br bonded to Si", "eV": {"r²SCAN": -3.54, "HSE06": -3.53, "PBEsol": -3.49}, "initial-state_part_in_r²SCAN_eV": -2.29, "final-state_part_in_r²SCAN_eV": -1.25}], "in_r²SCAN": {"bader_charge_without_and_with_the_hole_e": [-0.65, 0.04], "species'_gain_of_bader_electrons_with_the_hole": 0.14, "range_of_the_like_atoms'_initial-state_shifts_from_this_one_eV": [-0.03, 0.17], "correction_for_the_hole's_images_already_included_eV": 2.96}}, {"line": "Hf 4f7/2", "atom": "Hf4", "which_is": "surface Hf bonded to 6 O, and to Br of the species", "atoms_like_it_with_itself": 1, "bond_lengths_ang": {"O": [2.05, 2.05, 2.1, 2.17, 2.2, 2.2], "species Br": [2.87]}, "height_over_the_clean_face's_outermost_heavy_atom_ang": -3.1, "binding_energy_eV": {"r²SCAN": 21.03, "HSE06": 21.03, "PBEsol": 20.63}, "shifts": [{"from": "the substrate's own line", "eV": {"r²SCAN": 0.5, "HSE06": 0.54, "PBEsol": 0.45}, "initial-state_part_in_r²SCAN_eV": 0.53, "final-state_part_in_r²SCAN_eV": -0.03}], "in_r²SCAN": {"bader_charge_without_and_with_the_hole_e": [2.64, 2.76], "correction_for_the_hole's_images_already_included_eV": 2.59}}, {"line": "O 1s", "atom": "O5", "which_is": "surface O bonded to H and Hf, and to Si of the species", "atoms_like_it_with_itself": 2, "bond_lengths_ang": {"H": [0.97], "Hf": [2.21], "species Si": [1.79]}, "height_over_the_clean_face's_outermost_heavy_atom_ang": -0.1, "binding_energy_eV": {"r²SCAN": 537.0, "HSE06": 537.0, "PBEsol": 536.95}, "shifts": [{"from": "the substrate's own line", "eV": {"r²SCAN": 2.65, "HSE06": 2.65, "PBEsol": 2.44}, "initial-state_part_in_r²SCAN_eV": 1.47, "final-state_part_in_r²SCAN_eV": 1.18}], "in_r²SCAN": {"bader_charge_without_and_with_the_hole_e": [-1.43, -0.89], "range_of_the_like_atoms'_initial-state_shifts_from_this_one_eV": [0.0, 0.15], "correction_for_the_hole's_images_already_included_eV": 2.91}}], "agreement_of_the_functionals": {"shifts_whose_sign_they_agree_on": 5, "shifts_whose_sign_they_disagree_on": 0, "their_mean_span": "0.10 eV, or 4% of the shifts' mean size"}, "clean_face's_top_atoms'_binding_energies_in_r²SCAN_eV": ["O bonded to H and 2 Hf, 2.6 Å deep: 535.39", "O bonded to H and 2 Hf, 1.3 Å deep: 536.52", "Hf bonded to 6 O, 3.3 Å deep: 20.79", "O bonded to H and Hf, 1.5 Å deep: 535.20", "Hf bonded to 7 O, 3.3 Å deep: 20.74", "O bonded to 3 Hf, 3.4 Å deep: 534.43", "O bonded to 4 Hf, 3.5 Å deep: 533.94", "O bonded to 4 Hf, 3.2 Å deep: 534.44"], "structure": {"about": "In Å, with z along the outward normal. The atoms with lines are numbered, and the rest of the species and the slab's nearest atoms follow.", "cell_ang": [[11.045, 0.0, 0.0], [-0.301, 10.819, 0.0], [0.0, 0.0, 25.0]], "atoms": ["Si1 0.00 0.00 0.00", "Br2 1.85 -1.54 -0.66", "Br3 1.59 1.81 0.25", "Hf4 1.21 -0.53 -3.26", "O5 -1.09 -1.40 -0.27", "Br 0.20 -0.65 2.23", "Br -1.85 1.47 0.43", "H -1.11 -1.86 0.58", "O -0.08 0.40 -1.73", "O 0.53 -0.30 -5.19", "O 3.23 -0.30 -3.14", "O -0.41 -1.83 -2.94", "O 2.03 -2.43 -3.91", "O 1.61 1.58 -3.75", "Hf -2.09 -2.38 -1.98", "H -0.31 1.34 -1.85", "H -3.06 -0.05 -0.80", "H 0.19 3.29 -1.03", "H -0.49 -2.27 -3.88", "O -3.31 -0.68 -1.52", "H -0.27 -3.98 -0.71", "O -1.12 -4.15 -1.14", "H -3.56 3.42 -1.14", "Hf 3.98 -1.99 -4.11", "O 0.02 3.78 -1.86", "Hf 1.12 1.53 -5.90", "Hf 3.90 1.47 -3.91", "O -0.48 -2.90 -5.11", "O -3.14 3.61 -1.99", "O 3.14 0.98 -5.86"]}, "run_times": ["the ground state of a slab in VASP, in PBEsol and then r²SCAN and then HSE06, with its answer to a field (110 atoms): 2,883 s on 16 vCPUs (AMD EPYC).", "a core hole of a slab in VASP, in PBEsol and then r²SCAN and then HSE06, 5 runs (110 atoms): 1,028 to 1,807 s each on 16 vCPUs (AMD EPYC, Intel Xeon)."]}